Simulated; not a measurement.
{"formula": "Y2CoPtAl4", "space_group": "Amm2", "property": "orbital make-up of the electronic states", "method": {"name": "r²SCAN, with Löwdin's projections of the states", "program": "our DFT code", "known_error": "In our tests on 61 crystals, our DFT code and VASP agreed within 0.05 eV on a centre and 1 point on a share nine times in ten, but another choice of orbitals often changes a share by 10 to 60% of itself, and typically moves a centre by 0.1 eV, or by 0.3 for an early metal's d and 0.7 for a metal's p."}, "notes": ["Our DFT code projects the states on free atoms' orbitals, made orthogonal by Löwdin's method, and our own script averages over energy, so counts and shares are approximate.", "A shell's centre is the mean energy of the middle 80% of its filled states, over all its element's atoms, and its marks are the means around their 10% and 90% points. Its count includes its share of the bonds, so a formally empty shell has one too.", "Energies are from the Fermi level, and states are counted down to −12 eV, or −17 for Y 4d and Al 3p. A shell may have gaps between its marks, so its centre is a mean and needn't be a level. Weight in a distant band can pull a mark far out, and the centre too.", "Densities of states are of both spins, and are converged to about 5%, except beside narrow peaks and in dips. Those at the Fermi level are averaged over about 0.1 eV, so beside a steep edge they take in its tail.", "The rest of the states lies in shells that aren't named, such as most elements' outer s, or in no orbital, as between the atoms. Most metals' empty p shells aren't projected on, so their neighbours' counts and shares take in part of that weight.", "The d shell of Y is wide enough to take in part of the neighbours' states, so its weight in the filled states and at the Fermi level can be too high.", "These states are calculated without spin–orbit coupling, which would split Pt 5d.", "The remaining notes are on the crystal's structure and ground state.", "r²SCAN puts the magnetic metals Cr, Fe and Co too low in energy beside many of their compounds, so one that has been made can seem unstable, most of all where that element is among its competing phases."], "structure": {"cell": {"a": 7.009, "b": 4.1, "c": 10.301}, "sites": [["Y", "2a", 0, 0, 0], ["Y", "2b", 0.5, 0, 0.1218], ["Co", "2a", 0, 0, 0.2716], ["Pt", "2b", 0.5, 0, 0.8422], ["Al", "4c", 0.1858, 0, 0.7176], ["Al", "4c", 0.2942, 0, 0.3973]], "relaxed_in": "r²SCAN", "starting_structure": "a calculated one from the Open Quantum Materials Database"}, "values": {"filled_shells": {"Y 4d": {"electrons_per_atom": 2.1, "centre_eV": -2.25, "lower_mark_eV": -5.9, "upper_mark_eV": -0.3}, "Co 3d": {"electrons_per_atom": 8.0, "centre_eV": -1.37, "lower_mark_eV": -2.5, "upper_mark_eV": -0.5}, "Pt 5d": {"electrons_per_atom": 9.0, "centre_eV": -4.27, "lower_mark_eV": -5.7, "upper_mark_eV": -2.4}, "Al 3p": {"electrons_per_atom": 2.3, "centre_eV": -2.89, "lower_mark_eV": -6.6, "upper_mark_eV": -0.5}}, "states_at_the_fermi_level_per_eV_per_atom": 0.59, "mean_states_per_eV_per_atom_in_ranges_from_the_fermi_level": {"−1.5 to 0 eV": 0.88, "−0.3 to 0 eV": 0.67, "0 to 0.3 eV": 0.47, "0 to 1.5 eV": 0.35}, "shares_at_the_fermi_level_percent": {"Y 4d": 34, "Al 3p": 32, "Co 3d": 21, "Pt 5d": 4, "the rest": 10}, "states_at_the_fermi_level_per_eV_per_atom_of_its_element": {"Y 4d": 0.79, "Co 3d": 0.98, "Pt 5d": 0.17, "Al 3p": 0.38}}, "ground_state": {"method": "r²SCAN", "program": "our DFT code", "energy_above_hull_meV_per_atom": 45, "magnetic_order": "none"}, "notes_on_the_results": {"notes": ["Within 1.5 eV of the Fermi level the density of states, per eV and atom and averaged over about 0.1 eV, is highest (1.16) at the lower end of that range. Within 1.5 eV of the Fermi level it is lowest (0.23) at +0.80 eV."]}, "run_times": {"this_property": ["Our DFT code, r²SCAN single point with density of states (8 atoms, 405 k-points, 2,890-point k-mesh for the density of states): 36 s on 16 vCPUs (AMD EPYC)."]}}